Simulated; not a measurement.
{"formula": "Y2O2(CN2)", "space_group": "P6_3/mmc", "property": "Seebeck coefficient against doping and temperature", "of": {"carriers": "electrons"}, "method": {"name": "Boltzmann equation at a constant relaxation time, on r²SCAN's bands with spin–orbit coupling", "program": "The DFT code and BoltzTraP2 26.3.1", "known_error": "In our only tests with gaps over 1 eV in r²SCAN, on three oxides and TiCoSb, whose gaps reach 2.2 eV, it fell short of all 14 measured coefficients, typically by a third. Our checks add no k-points between the lines that a note describes, so a value can occasionally be off by several times what they show, above all where many bands cross near an edge, as in a supercell."}, "notes": ["Each mass is that of one parabolic band with as many electrons and the same conductivity or Seebeck coefficient.", "The values without an axis are for grains of all orientations side by side.", "While one sign of carrier conducts, the coefficient depends on how the relaxation time changes with energy, and not on its length. The second set of values has scattering in proportion to the density of states, which in doped crystals missed measurements by more, nearly always falling short, and sometimes had the wrong sign.", "Doping only moves the Fermi level in the static crystal's bands, which is crude at 10²¹ per cm³. Phonon drag and polarons are left out, and whether the crystal can be so doped or so heated isn't calculated.", "The remaining notes are on the crystal's structure and ground state.", "The gap in r²SCAN is typically 20 to 30% too narrow, by our tests."], "structure": {"cell": {"a": 3.707, "c": 16.368}, "sites": [["Y", "4f", "1/3", "2/3", 0.0887], ["C", "2b", 0, 0, 0.25], ["O", "4f", "1/3", "2/3", 0.5516], ["N", "4e", 0, 0, 0.175]], "relaxed_in": "r²SCAN", "starting_structure": "a calculated one from the Materials Project"}, "values": {"net_doping_per_cm3": [1e+18, 1e+19, 1e+20, 1e+21], "seebeck_coefficient_microvolt_per_K": {"300 K": [-474, -279, -114, -56], "600 K": [-581, -384, -203, -99], "900 K": [-661, -464, -275, -135]}, "seebeck_coefficient_with_scattering_by_density_of_states_microvolt_per_K": {"300 K": [-421, -228, -68, 26], "600 K": [-509, -312, -128, -1], "900 K": [-567, -370, -179, -31]}, "seebeck_coefficient_by_axis_microvolt_per_K": {"a": {"300 K": [-476, -282, -118, -56], "600 K": [-586, -390, -208, -99], "900 K": [-665, -467, -278, -133]}, "c": {"300 K": [-461, null, null, null], "600 K": [null, null, null, null], "900 K": [null, null, null, null]}}, "conductivity_over_relaxation_time_1e18_per_ohm_m_s": {"300 K": [0.034, 0.34, 3.2, 22], "600 K": [0.031, 0.3, 2.9, 21], "900 K": [0.026, 0.26, 2.5, 20]}, "conductivity_over_relaxation_time_by_axis_1e18_per_ohm_m_s": {"a": {"300 K": [0.043, 0.42, 4.1, 31], "600 K": [0.039, 0.39, 3.8, 29], "900 K": [0.034, 0.34, 3.3, 27]}, "c": {"300 K": [0.017, null, null, null], "600 K": [null, null, null, null], "900 K": [null, null, null, null]}}, "fermi_level_above_the_conduction_band_bottom_eV": {"300 K": [-0.08, -0.01, 0.08, 0.29], "600 K": [-0.21, -0.09, 0.05, 0.27], "900 K": [-0.39, -0.21, -0.02, 0.23]}, "conductivity_mass_in_electron_masses": {"300 K": [0.82, 0.83, 0.88, 1.3], "600 K": [0.92, 0.93, 0.97, 1.3], "900 K": [1.1, 1.1, 1.1, 1.4]}, "seebeck_mass_in_electron_masses": {"300 K": [0.86, 0.86, 0.91, 1.9], "600 K": [0.99, 0.99, 1.1, 1.8], "900 K": [1.2, 1.2, 1.3, 1.8]}, "highest_power_factor_over_relaxation_time_1e10_W_per_m_K2_s": {"300 K": 7.0, "600 K": 21, "900 K": 36}, "doping_at_that_power_factor_per_cm3": {"300 K": 1e+21, "600 K": 1e+21, "900 K": 1e+21}, "seebeck_coefficient_at_that_power_factor_microvolt_per_K": {"300 K": -56, "600 K": -99, "900 K": -135}, "with_a_coefficient_of_at_least_100_microvolt_per_K": {"highest_power_factor_over_relaxation_time_1e10_W_per_m_K2_s": {"300 K": 4.2, "600 K": 21}, "doping_at_that_power_factor_per_cm3": {"300 K": 8e+19, "600 K": 1e+21}, "seebeck_coefficient_at_that_power_factor_microvolt_per_K": {"300 K": -127, "600 K": -100}}, "gap_of_these_bands_eV": 4.35}, "ground_state": {"method": "r²SCAN", "program": "dft", "energy_above_hull_meV_per_atom": 0, "magnetic_order": "none"}, "notes_on_the_results": {"notes": ["The bands have a gap of 4.35 eV, against a gap of 4.35 eV without spin–orbit coupling.", "The sums count the calculated bands' states within 1.2 eV of the band edges, with BoltzTraP2's limit on the Fermi function's argument (fd._FD_XMAX) set to 60. For the second set, our script finds the mean squared velocity at each energy in bins of 0.005 meV, on up to eight randomly shifted k-meshes.", "BoltzTraP2 interpolated the bands from 189 k-points that symmetry leaves distinct, and misses further points near the edges by about 2 meV. The crystal's lattice planes lie up to 16.4 Å apart, so each k-point near a band edge was put on a line of 12 across the zone, at right angles to those planes. As a check, the sums were repeated with lines of half as many, and with a Fourier series that is smoother from one line to the next, each time with other random shifts. That changes the given tables of Seebeck coefficients and conductivities by 5% or less, with a coefficient's size taken as at least 86 μV/K and at most 500. Any that it changes by over 5%, or doesn't give, is null, as is an axis's coefficient wherever its conductivity is. So is any mass or power factor that rests on one, or itself changes by over 10%, or whose best doping isn't settled.", "The highest power factor is sought among the dopings of 10¹⁷ to 10²¹ per cm³ that give the coefficient the carriers' own sign, and leave the Fermi level within 0.5 eV of the gap. At 300, 600 and 900 K it is still rising at one of those limits. At 300 and 600 K its coefficient is under 100 μV/K in size, so the carriers' own conduction of heat would leave a poor thermoelectric."]}, "run_times": {"this_property": ["r²SCAN+SOC single point with band energies, 2 runs (14 atoms, 72 k-points): 11 s (bands at 28 k-points) and 12 s (bands at 58 k-points) on 16 vCPUs (AMD EPYC).", "r²SCAN+SOC single point with band energies (14 atoms, 72 k-points, bands at 133 k-points): 83 s on 4 vCPUs (Intel Xeon).", "BoltzTraP2, band interpolation and Boltzmann transport, 3 runs (14 atoms, 10 bands): from 30 s (108 irreducible k-points) to 34 s (189 irreducible k-points) on 4 vCPUs (AMD EPYC), summing to 95 s.", "Together these used 18 vCPU-minutes."]}}